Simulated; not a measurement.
{"formula": "C11H12ClN3O", "space_group": "P-1", "property": "refractive index and optical absorption", "method": {"name": "r²SCAN+rVV10 by independent particles, moved to HSE06's gap, without excitons, local fields, phonons or spin–orbit coupling", "program": "dft", "known_error": "In our tests on three crystals of molecules or rare-gas atoms the refractive index was 6 to 9% too high, partly because their relaxed cells are denser than the measured ones."}, "notes": ["Local fields, which are strong in a molecule or a molecular ion, would lower the index most along its bonds, and can halve the birefringence, though they hardly changed a carbonate's.", "The onsets rest on HSE06's gap, which is too narrow in such crystals, and leave out excitons, which lower a real edge and so take back much of that error, or reverse it. In our two tests, that gap lay 0.3 and 0.4 eV above the measured edge of absorption.", "Coordinates of k are in the reciprocal axes of the conventional cell.", "The remaining notes are on the crystal's structure and ground state.", "In a crystal of molecules, the gap in r²SCAN+rVV10 was typically 35 to 45% narrower than by G₀W₀ in our tests."], "values": {"refractive_index_at_long_wavelengths": 1.88, "electronic_permittivity": 3.52, "refractive_index_at_589_nm": 1.97, "refractive_index_at_589_nm_by_polarisation": {"at 29° from a": 1.59, "at 9° from b": 2.0, "at 52° from c": 2.25}, "birefringence_at_long_wavelengths": 0.535, "birefringence_at_589_nm": 0.653, "abbe_number": 11, "onset_of_direct_absorption_at_1_per_μm_eV": 3.3, "onset_above_band_gap_eV": 0.06, "onset_of_direct_absorption_at_10_per_μm_eV": 3.4, "direct_absorption_at_589_nm_per_μm": 0, "efficiency_of_an_ideal_solar_cell_0.5_μm_thick_by_direct_absorption_percent": 2.3}, "structure": {"cell": {"a": 7.353, "b": 9.016, "c": 8.856, "alpha": 72.01, "beta": 68.93, "gamma": 77.25}, "sites": [["C", "2i", 0.0029, 0.0602, 0.2821], ["C", "2i", 0.0275, 0.0967, 0.6855], ["C", "2i", 0.0705, 0.5309, 0.2028], ["C", "2i", 0.0784, 0.8128, 0.1993], ["C", "2i", 0.1297, 0.3209, 0.5819], ["C", "2i", 0.1348, 0.1254, 0.1324], ["C", "2i", 0.216, 0.8749, 0.0447], ["C", "2i", 0.2377, 0.0357, 0.0149], ["C", "2i", 0.3289, 0.7947, 0.9212], ["C", "2i", 0.4549, 0.871, 0.7735], ["C", "2i", 0.4713, 0.028, 0.7481], ["H", "2i", -0.0142, 0.4384, 0.2936], ["H", "2i", 0.0399, 0.5572, 0.0849], ["H", "2i", 0.0779, 0.8715, 0.6272], ["H", "2i", 0.1644, 0.2457, 0.1016], ["H", "2i", 0.2082, 0.42, 0.5034], ["H", "2i", 0.2273, 0.4938, 0.1827], ["H", "2i", 0.3193, 0.672, 0.9401], ["H", "2i", 0.3424, 0.6164, 0.5982], ["H", "2i", 0.3742, 0.6411, 0.4111], ["H", "2i", 0.3841, 0.2206, 0.8446], ["H", "2i", 0.432, 0.9036, 0.3639], ["H", "2i", 0.4552, 0.1881, 0.3229], ["O", "2i", 0.2948, 0.6837, 0.5067], ["N", "2i", 0.0104, 0.6691, 0.269], ["N", "2i", 0.1569, 0.1835, 0.5495], ["N", "2i", 0.3666, 0.1032, 0.866], ["Cl", "2i", 0.4319, 0.4457, 0.8025]], "relaxed_in": "r²SCAN+rVV10", "starting_structure": "a measured one from the Crystallography Open Database"}, "ground_state": {"method": "r²SCAN+rVV10", "program": "dft", "energy_above_hull_meV_per_atom": 171, "magnetic_order": "none"}, "notes_on_the_results": {"notes": ["Every transition is moved up by 0.65 eV, which makes the least direct gap 3.27 eV, as in HSE06. The band gap in HSE06 is 3.24 eV, and without phonons nothing is absorbed between the two.", "The transition across r²SCAN+rVV10's least direct gap, at the zone-boundary point k = (0, 0.5, 0), is forbidden or nearly so: its Kane energy 2|p|²/m is under 0.01 eV. The first transition at that point whose mean Kane energy is 1 eV or more lies 0.82 eV higher.", "Some polarisation reaches 1 per μm at 3.28 eV, and at 3.64 eV all of them do, a spread of 0.36 eV. The first polarisation lies at 39° from a and the last at 19° from c, 80° apart.", "Up to 10 eV, the mean ε₂, smoothed by 0.1 eV, has 6 peaks, of which the lowest in energy and the most prominent are 3.6 at 4.1 eV, 4.4 at 4.5 eV, 2.1 at 5.8 eV and 1.8 at 8.3 eV.", "The remaining notes are on the crystal's structure and ground state.", "Its volume ends 5% smaller than in the measured structure from which it began. The calculation leaves out thermal and zero-point expansion."]}, "run_times": {"this_property": ["HSE06 single point with band energies (56 atoms, 3×3×3 k-mesh, bands at 7 k-points): 30 s on 32 vCPUs (AMD EPYC).", "r²SCAN+rVV10 single point with independent-particle optics (56 atoms, 36 k-points, 214 bands, k·p interpolation between the k-points): 44 s on 16 vCPUs (Intel Xeon).", "r²SCAN+rVV10 single point with independent-particle optics (56 atoms, 36 k-points, 1 k-point for the optics, 77 empty bands): 27 s on 16 vCPUs (AMD EPYC).", "Together these used 35 vCPU-minutes."]}}